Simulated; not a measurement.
{"material": "amorphous Nb₃₀Cu₂₀Ni₂₀Ti₁₅Zr₁₅", "nominal_atomic_percent": {"Cu": 20.0, "Nb": 30.0, "Ni": 20.0, "Ti": 15.0, "Zr": 15.0}, "how_its_cells_were_made": "The learned potential PET-MAD-S 1.6 cooled 6 melts of about 100 atoms (starting temperature 1800 to 2100 K) at 14 to 16 K/ps, with its pressure corrected to DFT's, to 45% of their starting temperature, and then to 300 K in a few ps. VASP, in r²SCAN at one k-point, without spin, then relaxed each glass's atoms and volume at 0 K. So fast a quench leaves more disorder than a real glass has, and the composition may really crystallise or unmix.", "cell": "Number 1 of 6. One cell's values scatter about the glass's.", "atoms_in_the_cell": {"Cu": 20, "Nb": 30, "Ni": 20, "Ti": 15, "Zr": 15}, "structure": {"method": "A learned potential's quench, relaxed in r²SCAN by VASP.", "cubic_cell_side_angstrom": 11.677, "positions_angstrom": {"Cu": [[7.86, 0.26, 6.31], [9.89, 5.02, 11.18], [9.9, 1.16, 3.89], [1.84, 4.71, 2.2], [6.67, 10.82, 2.01], [0.02, 11.18, 3.07], [9.06, 6.55, 1.47], [1.08, 11.29, 10.31], [8.72, 0.02, 11.66], [2.77, 10.25, 11.64], [5.06, 7.23, 0.08], [10.46, 1.41, 1.39], [3.94, 5.91, 2.11], [7.17, 2.32, 7.47], [4.13, 2.01, 8.01], [8.81, 0.01, 8.43], [6.51, 6.29, 1.9], [0.81, 9.3, 1.52], [7.5, 0.01, 4.07], [4.82, 9.74, 0.88]], "Nb": [[9.05, 3.66, 9.09], [5.13, 4.29, 0.31], [1.44, 0.61, 1.1], [0.72, 0.46, 5.37], [3.8, 8.56, 5.17], [5.22, 4.04, 6.57], [0.93, 8.68, 10.47], [9.27, 10.76, 2.28], [6.65, 7.82, 9.53], [8.08, 5.61, 3.84], [9.56, 7.54, 10.34], [5.44, 1.43, 5.48], [5.84, 3.03, 9.71], [3.68, 6.28, 6.15], [8.25, 4.51, 6.37], [2.99, 1.34, 3.72], [11.14, 8.21, 7.84], [7.28, 5.54, 11.06], [9.06, 6.34, 8.18], [1.54, 1.58, 7.98], [8.12, 2.89, 0.05], [11.18, 5.33, 3.7], [10.17, 10.08, 9.96], [0.77, 9.34, 5.39], [2.61, 5.92, 11.48], [2.35, 4.39, 7.46], [2.6, 10.14, 3.17], [4.78, 8.87, 7.78], [0.8, 6.68, 5.79], [9.6, 3.85, 2.09]], "Ni": [[3.12, 10.4, 9.05], [2.85, 8.06, 1.06], [5.43, 6.49, 4.16], [7.01, 3.81, 2.12], [10.56, 10.9, 7.12], [3.04, 2.4, 5.91], [6.85, 4.98, 8.46], [7.61, 10.17, 10.01], [7.84, 1.47, 9.76], [1.48, 1.92, 10.61], [6.11, 10.18, 6.02], [4.01, 0.19, 1.51], [8.05, 1.39, 2.05], [0.64, 3.02, 5.63], [0.07, 3.29, 8.94], [5.2, 9.86, 10.27], [10.05, 3.46, 4.75], [3.44, 8.18, 10.15], [10.21, 8.76, 0.66], [11.11, 10.93, 0.46]], "Ti": [[2.23, 7.92, 7.93], [4.84, 8.18, 2.63], [0.95, 10.52, 7.99], [2.87, 3.66, 10.07], [1.98, 7.27, 3.27], [9.53, 7.21, 5.59], [5.06, 10.83, 3.94], [5.65, 1.65, 2.53], [0.45, 2.52, 3.14], [2.28, 4.43, 4.63], [11.01, 4.66, 6.92], [3.52, 0.77, 10.36], [7.74, 2.61, 4.33], [9.73, 10.38, 5.03], [3.21, 2.74, 1.17]], "Zr": [[10.04, 1.84, 6.82], [4.46, 5.93, 9.11], [10.63, 1.26, 10.15], [6.56, 6.97, 6.45], [10.57, 8.22, 3.19], [0.1, 6.59, 0.89], [0.45, 5.82, 9.46], [0.3, 3.59, 0.28], [3.29, 11.19, 6.4], [4.96, 4.01, 3.68], [6.11, 0.42, 11.47], [5.92, 11.62, 8.4], [7.47, 8.68, 3.93], [8.26, 9.25, 7.47], [7.52, 8.7, 0.61]]}}, "density": {"method": "The volume that VASP's r²SCAN gave after the learned potential's quench.", "known_error": "Against 31 measured amorphous metals it was 3% high on average, and its root-mean-square error in a change was 9%.", "g_per_cm3": 7.63}, "resistivity": {"method": "Calculated by the Kubo–Greenwood formula, in r²SCAN without spin, by our plane-wave PAW DFT code, at 500 eV on a shifted 3×3×3 mesh. The formula's delta function is broadened to a half-width of 0.1 eV at 1/e of its height. The conductivity is averaged over the axes. The structure is VASP's relaxed one, with no thermal motion, so the temperature enters only by the Fermi function. Spin–orbit coupling, localisation beyond the cell, and a real sample's impurities, voids and surfaces are left out.", "known_error": "It narrowly missed our bar on 93 measured amorphous metals with under 40% of Mn, Fe and Co. It was about 10% low on average, and the root-mean-square error of the logarithm was 26% (32% among films), against 53% for one constant. By a split made afterwards, the 71 that are based on transition metals give 21% against 28%, with 83% of clearly different pairs in the right order, where our bar is 85%. All ten that measure over 300 µΩ cm came out at 0.4 to 0.7 of that. Only one of the 93 held nitrogen, and none was a boride or phosphide of an early transition metal.", "at_300_k_microohm_cm": 147.0, "at_other_broadenings_microohm_cm": {"0.05 eV": 145.0, "0.2 eV": 147.0, "0.4 eV": 141.0}, "notes_on_the_results": {"cautions": ["Among the checked alloys that were calculated at 100 to 200 µΩ cm, one constant did as well as this method (22%), so a small difference from another such alloy may not be real."]}}, "density_of_states": {"method": "Our sums over the same levels, in r²SCAN without spin, by our plane-wave PAW DFT code, each broadened by exp(−x²/s²) with s = 0.15 eV, and counting both spins.", "known_error": "It wasn't checked against measurements. A measured Sommerfeld coefficient is larger than the bare one, by the electrons' coupling to vibrations and spins.", "at_the_fermi_level_per_ev_and_atom": 0.91}, "run_times": ["r²SCAN ground state and Kubo–Greenwood sums in our DFT code (100 atoms): 368 s on 16 vCPUs (AMD EPYC)."]}